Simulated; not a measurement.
{"formula": "LiPaZrSe4", "space_group": "Imma", "property": "relaxed structure and formation energy", "method": {"name": "r²SCAN+rVV10", "program": "dft", "known_error": "On compounds of Pa to Cm in our tests, with or without rVV10, it missed over 50 measured formation enthalpies by 0.07 to 0.08 eV per atom and 147 volumes by 2.2% on average. Its competing phases and elements may have used any of our builds. Put on one zero, their energies agreed within 0.13 meV per atom in nine of ten, but about one magnetic run in fifty ended in another state."}, "notes": ["A learned potential took the relaxation's first steps, and DFT finished it. No distortion of lower symmetry was looked for, except any that an order of spins or orbitals brings, so the crystal may be unstable against one.", "The values with spin–orbit coupling rest on a further run, with no atom moved and the spins started along c. All the others leave it out. With Pa to Cm we haven't tested the coupling's effect on the formation energy against measurement, and it can differ much between functionals and between programs.", "The hull is built from a list of measured and predicted phases of these elements, in the same method. Most of those were relaxed by a learned potential and then loosely by DFT, which in a few left the potential's cell as it was.", "In our tests the cohesive energies of 22 transition metals missed by 0.4 eV per atom on average, and a compound carries its elements' errors in proportion.", "In our tests the cohesive energies of Th to Cm missed by up to 1 eV per atom.", "The states at the Fermi level are averaged over about 0.1 eV.", "A label such as Se1 counts that element's sites, in the structure's order.", "Our list of phases has no other structure of this formula, so none was compared.", "Few compounds of Pa have been made, so a missing competing phase is likelier than usual.", "A partly filled 5f shell has several states in r²SCAN, and a calculation can end in one that is up to 0.1 eV per atom above the lowest, with another gap and another ranking of the magnetic orders.", "The moments on protactinium are the spins alone, without the orbital moment, which opposes the spin and is usually as large or larger. The real moments on protactinium, and their order, may be quite different, or they may vanish.", "Protactinium has no stable isotope, so this crystal is radioactive.", "r²SCAN puts the filled 5f levels of protactinium too high and the empty ones too low, which can close a gap, and then makes its magnetic order unreliable.", "r²SCAN+rVV10 can give a metal moments that are too large, or that the real one lacks, and can choose the wrong order."], "structure": {"cell": {"a": 7.754, "b": 8.336, "c": 11.252}, "sites": [["Li", "4e", 0, 0.25, 0.6382], ["Pa", "4a", 0, 0, 0], ["Zr", "4c", 0.25, 0.25, 0.25], ["Se", "8h", 0, 0.0184, 0.2528], ["Se", "8i", 0.2512, 0.25, 0.0073]], "relaxed_in": "r²SCAN+rVV10", "before_relaxation": {"source": "a calculated one from the Alexandria database", "space_group": "Imma", "cell": {"a": 7.772, "b": 8.468, "c": 11.234}, "sites": [["Li", "4e", 0, 0.25, 0.6415], ["Pa", "4a", 0, 0, 0], ["Zr", "4c", 0.25, 0.25, 0.25], ["Se", "8h", 0, 0.0197, 0.2528], ["Se", "8i", 0.2473, 0.25, 0.0048]]}}, "values": {"formation_energy_eV_per_atom": -1.532, "energy_above_hull_meV_per_atom": 71, "cohesive_energy_eV_per_atom": 5.14, "band_gap_eV": 0.0, "states_at_fermi_level_per_eV_per_atom": 0.43, "unenhanced_sommerfeld_coefficient_mJ_per_K2_per_mol_of_atoms": 1.01, "density_g_per_cm3": 5.89, "volume_Å3_per_atom": 25.97, "magnetic_order": "ferromagnetic", "kind_of_order_is_decided_in_this_method": true, "net_moment_μB_per_formula_unit": 1.97, "formation_energy_with_spin_orbit_eV_per_atom": -1.533, "band_gap_with_spin_orbit_eV": 0.0, "states_at_fermi_level_with_spin_orbit_per_eV_per_atom": 0.57, "dimensions_of_bonding": 3, "is_polar": false, "nearest_neighbours_Å": {"Li–Se": 2.53, "Zr–Se": 2.73, "Pa–Se": 2.85}, "neighbours": {"Li": "4 Se (2 at 2.53 and 2 at 2.55 Å) [LiSe₄ tetrahedron, angles 99 to 123°]", "Pa": "6 Se at 2.85 Å [PaSe₆ octahedron, angles 86 to 94°]", "Zr": "6 Se (2 at 2.73 and 4 at 2.74 Å) [ZrSe₆ octahedron]", "Se1": "1 Li at 2.55 Å, 2 Zr at 2.74 Å and 1 Pa at 2.85 Å", "Se2": "1 Li at 2.53 Å, 1 Zr at 2.73 Å and 2 Pa at 2.85 Å"}, "shortest_distances_of_other_pairs_Å": {"Zr–Zr": 3.88}, "lowest_mixture_of_other_formulas": [{"formula": "LiZrSe2", "space_group": "P6_3/mmc", "share_of_atoms": 0.571, "formation_energy_eV_per_atom": -1.577, "structure_is_from": "Alexandria"}, {"formula": "PaSe2", "space_group": "Pnma", "share_of_atoms": 0.429, "formation_energy_eV_per_atom": -1.637, "structure_is_by_analogy": true}], "energy_above_that_mixture_meV_per_atom": 71}, "notes_on_the_results": {"notes": ["Through its 4 Se, Li shares corners with 6 Pa and 6 Zr. Through its 6 Se, Pa shares edges with 2 Pa and 4 Zr, and corners with 6 Li. Through its 6 Se, Zr shares edges with 4 Pa and 2 Zr, and corners with 6 Li.", "The formation energy is relative to bcc Li, tetragonal Pa, ω-Zr (lower in r²SCAN+rVV10 than its usual form) and trigonal Se."]}, "run_times": {"relaxation_and_ground_state": ["The learned potential PET-MAD, first guess at the structure, which DFT may not use (14 atoms): 14 s on 4 vCPUs (AMD EPYC).", "r²SCAN+rVV10 single point, 2 runs (14 atoms): 24 s (108 k-points, light settings) and 36 s (3×3×3 k-mesh, spin-polarised) on 4 vCPUs (Intel Xeon).", "r²SCAN+rVV10 single point, 16 runs (spin-polarised): from 14 s (14 atoms, 128 k-points, light settings) to 3.5 min (28 atoms, 144 k-points) on 16 vCPUs, summing to 15 min.", "r²SCAN+rVV10 relaxation, 3 runs (spin-polarised): from 17 s (14 atoms, 5×5×5 k-mesh, 5 steps) to 3.4 min (28 atoms, 64 k-points, 8 steps) on 16 vCPUs, summing to 5.0 min.", "r²SCAN+rVV10 single point with band energies, 2 runs (14 atoms, 288 k-points, spin-polarised): 31 s (bands at 4 k-points) and 44 s (bands at 102 k-points) on 16 vCPUs (Intel Xeon).", "r²SCAN+rVV10 single point with density of states (14 atoms, 4×4×4 k-mesh, 8×8×8 k-mesh for the density of states, spin-polarised): 25 s on 16 vCPUs (Intel Xeon).", "r²SCAN+rVV10+SOC single point with density of states (14 atoms, 4×4×4 k-mesh, 8×8×8 k-mesh for the density of states): 2.4 min on 16 vCPUs (Intel Xeon).", "Together these used 6.5 vCPU-hours."]}}